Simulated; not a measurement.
{"formula": "Gd2RuB6", "space_group": "Pbam", "property": "Mössbauer parameters", "of": {"nucleus": "99Ru"}, "method": {"name": "r²SCAN", "program": "dft", "known_error": "In our tests its isomer shifts missed 11 measured ones by 0.06 mm/s on average, of a range of 1.9."}, "notes": ["The parameters are for atoms at rest. Velocities are for the γ ray of 89.4 keV. The coupling is eQVzz, for the excited level's tabulated quadrupole moment Q of +231 mb (Stone, IAEA, INDC(NDS)-0833, 2021).", "The hyperfine field rests on the calculated magnetic order, leaves out its orbital and dipolar parts, which can be as large, and isn't given as a value. In our tests on two oxides, with parallel spins, it was 0.9 and 2.9 times the measured one.", "The isomer shift is against Ru metal, from the density at the nucleus by a straight line that is fitted to the measured shifts of 11 sites. Four of those are complex ions, which we calculated in salts of our own choice. We haven't compared this nucleus's calculated couplings with measured ones.", "Spin–orbit coupling is left out, which can move the gradients at and beside Gd. In our tests it moved some heavy elements' by next to nothing, and Bi's in Bi₂Se₃ by over half.", "The gradients are those of the magnetic state, whose order, uneven filling of the orbitals or slight distortion can give a site a gradient or an asymmetry that the structure's symmetry forbids.", "The remaining notes are on the crystal's structure and ground state.", "r²SCAN can choose the wrong magnetic order in a metal."], "caution": "The crystal's structure or ground state is in some doubt; see the notes after the results.", "values": {"sites": {"Ru": {"isomer_shift_mm_per_s": -0.25, "quadrupole_coupling_mm_per_s": -0.22, "Vzz_1e21_V_per_m2": -2.88, "asymmetry": 0.37, "Vzz_axis": "at 54° to its shortest bond (to B)", "contact_hyperfine_field_T": null}}}, "structure": {"cell": {"a": 9.217, "b": 11.56, "c": 3.696}, "sites": [["Gd", "4g", 0.0556, 0.1265, 0], ["Gd", "4g", 0.1755, 0.4133, 0], ["Ru", "4g", 0.1383, 0.6786, 0], ["B", "4h", 0.014, 0.287, 0.5], ["B", "4h", 0.0543, 0.5681, 0.5], ["B", "4h", 0.1152, 0.9681, 0.5], ["B", "4h", 0.1334, 0.8135, 0.5], ["B", "4h", 0.21, 0.232, 0.5], ["B", "4h", 0.2464, 0.5801, 0.5]], "relaxed_in": "r²SCAN", "starting_structure": "a calculated one from the Open Quantum Materials Database"}, "ground_state": {"method": "r²SCAN", "program": "dft", "energy_above_hull_meV_per_atom": 0, "magnetic_order": "ferromagnetic", "kind_of_order_is_decided_in_this_method": false}, "notes_on_the_results": {"notes": ["At Ru the calculation gives a contact hyperfine field of −6.1 T, counted as positive along the crystal's net spin moment.", "By Löwdin's projections, Ru's d orbitals hold 7.05 electrons, and dxy + dx²−y² − (dxz + dyz)/2 − dz² is −0.17, with z along the axis of Vzz. These counts move charge from anions to cations, so they compare only between sites with like neighbours, and to about 0.03 electron. A positive imbalance makes Vzz more positive, but uneven p orbitals, which aren't counted, often outweigh it.", "The remaining notes are on the crystal's structure and ground state.", "The magnetic order is undecided, since the lowest states are too close to rank with confidence."]}, "run_times": {"this_property": ["r²SCAN single point with electric field gradients, 2 runs (36 atoms, spin-polarised): 69 s (144 k-points) and 2.1 min (240 k-points) on 16 vCPUs (AMD EPYC).", "r²SCAN single point (36 atoms, 216 k-points, spin-polarised): 2.0 min on 16 vCPUs (AMD EPYC).", "Together these used 85 vCPU-minutes."]}}